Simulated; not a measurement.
{"formula": "RbCuPuCl5", "space_group": "C2/c", "property": "orbital make-up of the electronic states", "method": {"name": "r²SCAN+U (U = 1 eV on Pu), with Löwdin's projections of the states", "program": "dft", "known_error": "We haven't tested it with a U on an f shell, and without a U another choice of orbitals often changes a share by 10 to 60% of itself, and typically moves a centre by 0.1 eV, or by 0.3 for an early metal's d and 0.7 for a metal's p."}, "notes": ["The DFT code projects the states on free atoms' orbitals, made orthogonal by Löwdin's method, and our own script averages over energy, so counts and shares are approximate.", "A shell's centre is the mean energy of the middle 80% of its filled states, over all its element's atoms, and its marks are the means around their 10% and 90% points. Its count includes its share of the bonds, so a formally empty shell has one too.", "Energies are from the valence-band top, and states are counted down to −12 eV, or −17 for Rb 4p, Pu 6d and Cl 3p. A shell may have gaps between its marks, so its centre is a mean and needn't be a level. Weight in a distant band can pull a mark far out, and the centre too.", "The U lowers the filled states of the shell that it acts on and raises the empty ones, so these figures depend on its size.", "In reality the 5f states of Pu are much changed by spin–orbit coupling and by correlation, which are left out, so their figures are only a rough guide.", "The shares of the highest filled and the lowest empty state are means over any states that are degenerate with them. Those within 0.3 eV can differ, since a flatter band nearby can outweigh that state.", "The rest of the states lies in shells that aren't named, such as most elements' outer s, or in no orbital, as between the atoms. Most metals' empty p shells aren't projected on, so their neighbours' counts and shares take in part of that weight.", "The d shell of Pu is wide enough to take in part of the neighbours' states, so its weight in the filled states can be too high.", "These states are calculated without spin–orbit coupling, which would split Rb 4p.", "The remaining notes are on the crystal's structure and ground state.", "r²SCAN binds monovalent Cu in halides too weakly against divalent Cu and the metal, by 0.3 to 0.5 eV for each Cu atom in our tests against measurement. So it makes the real CuCl, CuBr and CuI unstable, and halides with less Cu too stable.", "r²SCAN+U can choose the wrong magnetic order, or give one to a crystal that really has none."], "caution": "The crystal's structure or ground state is in some doubt; see the notes after the results.", "structure": {"cell": {"a": 8.906, "b": 11.903, "c": 10.118, "beta": 112.54}, "sites": [["Rb", "4e", 0, 0.3571, 0.25], ["Cu", "4e", 0, 0.6935, 0.25], ["Pu", "4a", 0, 0, 0], ["Cl", "4e", 0, 0.0885, 0.25], ["Cl", "8f", 0.1119, 0.2058, 0.6155], ["Cl", "8f", 0.19, 0.4218, 0.9235]], "relaxed_in": "r²SCAN+U (U = 1 eV on Pu)", "starting_structure": "a calculated one from the Alexandria database"}, "values": {"filled_shells": {"Rb 4p": {"electrons_per_atom": 6.0, "centre_eV": -10.81, "lower_mark_eV": -10.9, "upper_mark_eV": -10.8}, "Cu 3d": {"electrons_per_atom": 9.8, "centre_eV": -0.39, "lower_mark_eV": -2.4, "upper_mark_eV": -0.1}, "Pu 6d": {"electrons_per_atom": 1.8, "centre_eV": null, "lower_mark_eV": null, "upper_mark_eV": -2.8}, "Pu 5f": {"electrons_per_atom": 5.3, "centre_eV": -1.33, "lower_mark_eV": -2.9, "upper_mark_eV": -0.8}, "Cl 3p": {"electrons_per_atom": 5.5, "centre_eV": -3.78, "lower_mark_eV": -4.9, "upper_mark_eV": -2.7}}, "shares_within_0.3_eV_of_the_valence_band_top_percent": {"Cu 3d": 83, "Cl 3p": 12, "Pu 5f": 2, "Pu 6d": 1, "the rest": 2}, "shares_within_0.3_eV_of_the_conduction_band_bottom_percent": {"Pu 5f": 91, "Cl 3p": 6, "Cu 3d": 1, "the rest": 2}, "shares_of_the_highest_filled_state_percent": {"Cu 3d": 74, "Cl 3p": 15, "Pu 5f": 9, "the rest": 2}, "shares_of_the_lowest_empty_state_percent": {"Pu 5f": 94, "Cl 3p": 4, "Cu 3d": 1, "the rest": 2}, "other_spins_edge_below_the_valence_band_top_eV": 0.08, "other_spins_edge_above_the_conduction_band_bottom_eV": 1.74, "top_and_bottom_have_opposite_spins": false}, "ground_state": {"method": "r²SCAN+U", "program": "dft", "energy_above_hull_meV_per_atom": 53, "magnetic_order": "ferromagnetic", "kind_of_order_is_decided_in_this_method": false}, "notes_on_the_results": {"notes": ["Part of Pu 6d lies far down, among the s bands, which pull its lower mark down to −16.0 eV, and can pull its centre too, which comes out at −6.76 eV, so neither is given as a value.", "The highest energy at which Rb 4p holds most of the states is −10.77 eV, and the next band begins 5.15 eV above that.", "The remaining notes are on the crystal's structure and ground state.", "The ground state's moments on plutonium are the spins alone, without the orbital moments that spin–orbit coupling brings. The real moments on plutonium, and their order, may be quite different, or they may vanish.", "The magnetic order is undecided, since the lowest states are too close to rank with confidence.", "The electrons with a U may settle in several states, and this is the lowest that a search found in this cell."]}, "run_times": {"this_property": ["r²SCAN+U single point with density of states (16 atoms, 48 k-points, 384-point k-mesh for the density of states, spin-polarised): 3.5 min on 16 vCPUs (Intel Xeon)."]}}